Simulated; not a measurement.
{"material": "PdSn₃ on AlGaN₂(10-10)", "family": "contacts to nitride semiconductors", "design": {"semiconductor": "AlGaN2", "face": "(10-10)", "contact": "PdSn3"}, "name": "PdSn₃ on AlGaN₂(10-10)", "semiconductor": "AlGaN2", "semiconductor_face": "(10-10)", "contact": "PdSn3", "contact_structure": "relaxed from COD 1536193", "contact_space_group": "Cmce", "spin": "none, so any magnetic order is left out", "terminating_element": null, "segregated_element": null, "method": "Periodic cells of alternating semiconductor and contact, each with two interfaces and its own orientation of the contact, which takes the strain. The learned potential PET-MAD chose each cell's endings and arrangement. Our DFT code then relaxed all but the semiconductor's middle in r²SCAN (PAW, 480 eV). A barrier joins r²SCAN's Fermi level to the bulk's HSE06 band edges through the electrostatic potential in that middle, with spin–orbit coupling in the valence edge. It is the named face's, and the interface energy is the mean of that face's and the opposite one's. The interface energy is against the bulk semiconductor and the strained contact, whose strain energy is the learned potential's, at the chemical potentials given, which are in the middle of any range that is left free, and against the pure element for any added atoms. That with no reservoir has each cell at the potentials that favour it least, of those that the two crystals allow with the difference between the two mixed elements held as given. A relaxation has settled once its forces are under 0.12 eV/Å and the next step promises under 0.03 eV, or once they are under 0.35 eV/Å and two steps have gained under 0.03 eV.", "check_against_measurements": {"summary": "This method failed its comparison with measurements on such contacts. Against published electron barriers of 13 contacts on GaN and AlN, it was 1.16 eV off (root mean square), though studies of n-type and p-type layers differ by more than that among themselves. Within one study, the difference between two contacts was 1.00 eV off, which is worse than the 0.42 eV of predicting none. AlGaN₂, BN, most compounds and interface energies are unchecked. That comparison came before the search was made to favour stoichiometric faces, and a rerun of most of its cases was still worse than predicting none. The calculated gaps of GaN and AlN are 3.15 and 5.61 eV, against a measured 3.43 (Liu et al., MRS Proceedings) and 6.02 (Physical Review B 82, 075208, 2010). So these values are this method's, and aren't known to be a real contact's.", "properties": {}}, "notes": ["this face is nonpolar, but the ordered crystal's two sides differ, so the barrier is one side's, and is rough, as the potential's slope in the semiconductor's middle is followed in a straight line to the face", "every interface is clean and at 0 K; the search lets the outer 3 to 4 Å of each crystal mix, which for a reactive metal can take up most or all of the contact, as that may be only 11 Å thick", "the search is short and can miss the lowest arrangement, and the barriers have no image lowering or band bending", "the k-mesh is shifted to leave out the zone's centre, so states at a band's very edge aren't sampled; a negative barrier means that the Fermi level lies in the band, and its size is rough", "VASP supplied the band edges' small steps from the k-mesh to the true extrema, and the spin–orbit shift", "the two mixed elements' chemical potentials differ as the energies of formation of AlN and GaN do, or as nearly as the contact allows", "in choosing the cells, any more or less N than a stoichiometric face has was priced at whichever end of the semiconductor's range of chemical potentials favours it least", "AlGaN₂ is an ordered crystal, which stands for the alloy with equal parts"], "electron_barrier_eV": 2.01, "hole_barrier_eV": 2.17, "hse06_band_gap_eV": 4.18, "interface_energy_J_per_m2": 1.49, "interface_energy_with_no_reservoir_J_per_m2": 1.66, "values_are": "means over the cells", "cells_without_a_result": 0, "barrier_standard_error_eV": 0.19, "barrier_standard_error_is": "from the 0.27 eV by which such a contact's cells usually scatter", "chemical_potentials_against_the_elements_eV": {"Al": -2.6, "Ga": -0.65, "N": -0.65, "Pd": -0.6, "Sn": -0.2}, "cells": [{"contact_face": "(201)", "contact_strains_percent": [-3.0, -6.1], "area_angstrom2": 64.1, "formula": "Al36Ga36N72Pd12Sn30", "electron_barrier_eV": 1.97, "hole_barrier_eV": 2.21, "interface_energy_J_per_m2": 1.51, "rough_electron_barrier_at_the_opposite_face_eV": 1.69, "k_mesh": [4, 4, 1], "largest_force_eV_per_angstrom": 0.068, "relaxation_settled": true, "thickest_mixed_layer_angstrom": 0.0, "contact_atoms": 42, "contact_atoms_over_3.6_angstrom_from_the_semiconductors": 27, "structure_from_the_learned_potential": {"lattice_angstrom": [[-6.291, 0.0, 0.0], [-3.145, -10.195, 0.0], [1.272, -2.397, 40.261]], "species": ["Sn", "Sn", "Sn", "Pd", "Sn", "Pd", "Pd", "Pd", "Sn", "Sn", "Sn", "Sn", "Al", "N", "N", "Al", "N", "N", "Al", "Al", "N", "N", "Ga", "Ga", "Ga", "Ga", "N", "N", "N", "N", "Al", "Al", "N", "N", "Al", "Al", "N", "N", "N", "N", "Ga", "Ga", "Ga", "Ga", "Al", "N", "Al", "N", "Al", "N", "Al", "N", "Ga", "N", "Ga", "N", "Ga", "N", "Ga", "N", "Al", "N", "Al", "N", "Al", "N", "Al", "N", "Ga", "N", "Ga", "N", "Ga", "N", "Ga", "N", "Al", "N", "Al", "N", "Al", "N", "Al", "N", "Ga", "N", "Ga", "N", "Ga", "N", "Ga", "N", "Al", "N", "Al", "N", "Al", "N", "Al", "N", "Ga", "N", "Ga", "N", "Ga", "N", "Ga", "N", "Al", "N", "Al", "N", "Al", "N", "Al", "N", "Ga", "N", "Ga", "N", "Ga", "N", "Ga", "N", "Al", "Al", "Al", "Al", "N", "N", "N", "N", "N", "Ga", "N", "N", "N", "Ga", "Ga", "Ga", "Al", "N", "Al", "Al", "Al", "N", "N", "N", "N", "N", "N", "N", "Ga", "Ga", "Ga", "Ga", "Sn", "Sn", "Sn", "Sn", "Pd", "Pd", "Sn", "Sn", "Sn", "Sn", "Pd", "Pd", "Sn", "Sn", "Sn", "Sn", "Sn", "Sn", "Pd", "Pd", "Sn", "Sn", "Sn", "Sn", "Sn", "Sn", "Pd", "Pd", "Sn", "Sn"], "cartesian_positions_angstrom": [[-5.631, -9.411, -16.554], [-5.11, -6.365, -16.38], [-2.458, -4.882, -16.182], [-5.017, -1.235, -15.214], [-3.594, -9.794, -14.008], [-6.275, -9.836, -13.909], [-4.781, -4.938, -13.678], [-1.705, -4.763, -13.599], [-3.114, -2.39, -13.515], [-3.105, -7.034, -13.493], [-6.37, -7.211, -13.453], [-6.299, -2.715, -13.438], [-3.136, -0.012, -11.359], [-6.285, -1.918, -11.398], [-3.147, -1.895, -11.378], [-6.287, -5.103, -11.305], [-3.149, -6.981, -11.315], [-6.295, -6.972, -11.298], [-3.15, -5.1, -11.29], [-6.296, -0.048, -11.272], [-7.859, -9.622, -10.467], [-4.724, -9.623, -10.442], [-1.577, -2.554, -10.459], [-4.71, -2.554, -10.458], [-4.719, -7.664, -10.446], [-7.869, -7.662, -10.441], [-1.572, -4.503, -10.422], [-4.718, -4.502, -10.42], [-4.719, -1.888, -8.648], [-1.571, -1.89, -8.649], [-4.713, 0.001, -8.608], [-1.576, -0.001, -8.599], [-4.718, -6.995, -8.633], [-7.866, -6.996, -8.63], [-4.718, -5.102, -8.591], [-7.862, -5.103, -8.59], [-3.144, -9.617, -7.726], [-6.292, -9.614, -7.721], [-3.145, -4.517, -7.715], [-6.29, -4.517, -7.714], [-3.145, -2.553, -7.72], [-6.29, -2.554, -7.719], [-6.291, -7.65, -7.711], [-3.147, -7.653, -7.71], [-3.145, -5.09, -5.887], [-3.146, -6.983, -5.906], [-6.29, -5.09, -5.886], [-6.291, -6.983, -5.907], [-3.144, -10.188, -5.892], [-6.291, -1.886, -5.913], [-6.291, -10.188, -5.89], [-3.146, -1.886, -5.913], [-4.718, -7.645, -4.994], [-4.718, -9.611, -4.994], [-7.864, -7.645, -4.994], [-7.864, -9.611, -4.994], [-1.573, -2.548, -4.994], [-1.573, -4.514, -4.994], [-4.718, -2.548, -4.994], [-4.718, -4.514, -4.994], [-1.573, -5.086, -3.178], [-7.864, -6.978, -3.178], [-4.718, -5.086, -3.178], [-4.718, -6.978, -3.178], [-7.864, -10.184, -3.178], [-4.718, -1.881, -3.178], [-4.718, -10.184, -3.178], [-1.573, -1.881, -3.178], [-3.145, -7.645, -2.27], [-3.145, -9.611, -2.27], [-6.291, -7.645, -2.27], [-6.291, -9.611, -2.27], [-6.291, -2.548, -2.27], [-6.291, -4.514, -2.27], [-3.145, -2.548, -2.27], [-3.145, -4.514, -2.27], [-6.291, -5.086, -0.454], [-6.291, -6.978, -0.454], [-3.145, -5.086, -0.454], [-3.145, -6.978, -0.454], [-6.291, -10.184, -0.454], [-3.145, -1.881, -0.454], [-3.145, -10.184, -0.454], [-6.291, -1.881, -0.454], [-7.864, -7.645, 0.454], [-7.864, -9.611, 0.454], [-4.718, -7.645, 0.454], [-4.718, -9.611, 0.454], [-4.718, -2.548, 0.454], [-4.718, -4.514, 0.454], [-1.573, -2.548, 0.454], [-1.573, -4.514, 0.454], [-4.718, -5.086, 2.27], [-4.718, -6.978, 2.27], [-1.573, -5.086, 2.27], [-7.864, -6.978, 2.27], [-4.718, -10.184, 2.27], [-1.573, -1.881, 2.27], [-7.864, -10.184, 2.27], [-4.718, -1.881, 2.27], [-6.291, -7.645, 3.178], [-6.291, -9.611, 3.178], [-3.145, -7.645, 3.178], [-3.145, -9.611, 3.178], [-3.145, -2.548, 3.178], [-3.145, -4.514, 3.178], [-6.291, -2.548, 3.178], [-6.291, -4.514, 3.178], [-3.145, -5.086, 4.994], [-3.145, -6.978, 4.994], [-6.291, -5.086, 4.994], [-6.291, -6.978, 4.994], [-3.145, -10.184, 4.994], [-6.291, -1.881, 4.994], [-6.291, -10.184, 4.994], [-3.145, -1.881, 4.994], [-4.716, -7.642, 5.898], [-4.719, -9.605, 5.902], [-7.865, -7.644, 5.893], [-7.865, -9.607, 5.9], [-1.569, -2.546, 5.892], [-1.572, -4.509, 5.901], [-4.722, -2.547, 5.895], [-4.718, -4.511, 5.904], [-4.724, 0.01, 7.7], [-7.857, -5.086, 7.703], [-1.576, 0.015, 7.703], [-4.712, -5.086, 7.708], [-1.564, -1.879, 7.722], [-7.868, -6.978, 7.726], [-4.73, -1.884, 7.729], [-4.713, -6.98, 7.74], [-6.301, -9.599, 8.602], [-3.142, -2.557, 8.585], [-6.286, -4.509, 8.616], [-3.136, -4.52, 8.616], [-3.147, -9.611, 8.618], [-6.299, -7.646, 8.609], [-3.137, -7.647, 8.636], [-6.297, -2.548, 8.642], [-3.158, 0.019, 10.394], [-3.135, -1.858, 10.384], [-6.273, -5.074, 10.414], [-0.014, 0.01, 10.413], [-3.122, -5.09, 10.42], [-6.312, -6.967, 10.457], [-3.127, -6.981, 10.508], [-6.306, -1.881, 10.53], [-4.695, -4.461, 11.254], [-4.737, -9.587, 11.255], [-1.549, -4.484, 11.282], [-7.876, -9.606, 11.301], [-4.657, -2.525, 11.326], [-4.735, -7.655, 11.327], [-1.636, -2.535, 11.413], [-7.842, -7.671, 11.446], [-4.938, -0.296, 13.307], [-7.758, -5.129, 13.36], [-1.616, -0.017, 13.38], [-4.622, -4.692, 13.433], [-5.84, -7.166, 13.568], [-3.073, -2.288, 13.66], [-3.229, -7.469, 14.143], [-7.274, -2.986, 15.415], [-6.886, -8.815, 15.446], [-4.425, -2.6, 16.113], [-2.388, -0.859, 16.344], [-2.377, -7.187, 16.681], [-4.28, -5.328, 17.223], [-4.31, -8.856, 17.344], [-7.632, -4.779, 17.754], [-6.64, -1.493, 18.212], [-6.766, -7.686, 18.552], [-3.607, -0.842, 18.795], [-8.8, -9.3, 19.371], [-5.648, -5.412, 19.577], [-3.548, -3.617, 19.857], [-3.634, -7.039, 20.295], [-6.54, -2.974, 20.849], [-4.632, -9.998, 21.012], [-7.549, -5.782, 21.445], [-7.571, -9.424, 21.846], [-5.52, -7.479, 22.176], [-2.498, -3.563, 22.35], [-4.556, -1.967, 23.035], [-3.844, -5.692, 23.391]]}, "structure_relaxed_in_r2scan": {"lattice_angstrom": [[-6.291, 0.0, 0.0], [-3.145, -10.195, 0.0], [1.443, -2.521, 40.13]], "species": ["Sn", "Sn", "Sn", "Pd", "Sn", "Pd", "Pd", "Pd", "Sn", "Sn", "Sn", "Sn", "Al", "N", "N", "Al", "N", "N", "Al", "Al", "N", "N", "Ga", "Ga", "Ga", "Ga", "N", "N", "N", "N", "Al", "Al", "N", "N", "Al", "Al", "N", "N", "N", "N", "Ga", "Ga", "Ga", "Ga", "Al", "N", "Al", "N", "Al", "N", "Al", "N", "Ga", "N", "Ga", "N", "Ga", "N", "Ga", "N", "Al", "N", "Al", "N", "Al", "N", "Al", "N", "Ga", "N", "Ga", "N", "Ga", "N", "Ga", "N", "Al", "N", "Al", "N", "Al", "N", "Al", "N", "Ga", "N", "Ga", "N", "Ga", "N", "Ga", "N", "Al", "N", "Al", "N", "Al", "N", "Al", "N", "Ga", "N", "Ga", "N", "Ga", "N", "Ga", "N", "Al", "N", "Al", "N", "Al", "N", "Al", "N", "Ga", "N", "Ga", "N", "Ga", "N", "Ga", "N", "Al", "Al", "Al", "Al", "N", "N", "N", "N", "N", "Ga", "N", "N", "N", "Ga", "Ga", "Ga", "Al", "N", "Al", "Al", "Al", "N", "N", "N", "N", "N", "N", "N", "Ga", "Ga", "Ga", "Ga", "Sn", "Sn", "Sn", "Sn", "Pd", "Pd", "Sn", "Sn", "Sn", "Sn", "Pd", "Pd", "Sn", "Sn", "Sn", "Sn", "Sn", "Sn", "Pd", "Pd", "Sn", "Sn", "Sn", "Sn", "Sn", "Sn", "Pd", "Pd", "Sn", "Sn"], "cartesian_positions_angstrom": [[-5.805, -9.289, -16.599], [-5.248, -6.245, -16.337], [-2.616, -4.675, -16.155], [-4.996, -1.222, -15.169], [-3.57, -9.732, -14.006], [-6.224, -9.808, -13.92], [-4.847, -4.957, -13.685], [-1.775, -4.65, -13.599], [-3.08, -2.275, -13.524], [-3.072, -6.997, -13.533], [-6.394, -7.214, -13.49], [-6.273, -2.717, -13.424], [-3.133, -0.002, -11.387], [-6.276, -1.911, -11.378], [-3.14, -1.89, -11.346], [-6.272, -5.092, -11.316], [-3.139, -6.967, -11.329], [-6.293, -6.959, -11.301], [-3.139, -5.08, -11.313], [-6.294, -0.031, -11.307], [-7.856, -9.616, -10.462], [-4.72, -9.616, -10.44], [-1.57, -2.553, -10.458], [-4.702, -2.551, -10.453], [-4.712, -7.654, -10.474], [-7.865, -7.652, -10.459], [-1.56, -4.499, -10.406], [-4.704, -4.497, -10.404], [-4.716, -1.885, -8.631], [-1.566, -1.887, -8.634], [-4.711, 0.006, -8.628], [-1.575, 0.005, -8.62], [-4.714, -6.994, -8.634], [-7.863, -6.994, -8.625], [-4.712, -5.101, -8.603], [-7.858, -5.1, -8.602], [-3.142, -9.615, -7.722], [-6.29, -9.613, -7.717], [-3.14, -4.516, -7.705], [-6.285, -4.517, -7.706], [-3.141, -2.553, -7.724], [-6.287, -2.553, -7.723], [-6.287, -7.65, -7.724], [-3.145, -7.652, -7.721], [-3.145, -5.091, -5.895], [-3.146, -6.986, -5.902], [-6.29, -5.092, -5.895], [-6.29, -6.986, -5.904], [-3.144, -10.188, -5.903], [-6.29, -1.888, -5.905], [-6.291, -10.187, -5.901], [-3.145, -1.887, -5.906], [-4.718, -7.645, -4.994], [-4.718, -9.611, -4.994], [-7.864, -7.645, -4.994], [-7.864, -9.611, -4.994], [-1.573, -2.548, -4.994], [-1.573, -4.514, -4.994], [-4.718, -2.548, -4.994], [-4.718, -4.514, -4.994], [-1.573, -5.086, -3.178], [-7.864, -6.978, -3.178], [-4.718, -5.086, -3.178], [-4.718, -6.978, -3.178], [-7.864, -10.184, -3.178], [-4.718, -1.881, -3.178], [-4.718, -10.184, -3.178], [-1.573, -1.881, -3.178], [-3.145, -7.645, -2.27], [-3.145, -9.611, -2.27], [-6.291, -7.645, -2.27], [-6.291, -9.611, -2.27], [-6.291, -2.548, -2.27], [-6.291, -4.514, -2.27], [-3.145, -2.548, -2.27], [-3.145, -4.514, -2.27], [-6.291, -5.086, -0.454], [-6.291, -6.978, -0.454], [-3.145, -5.086, -0.454], [-3.145, -6.978, -0.454], [-6.291, -10.184, -0.454], [-3.145, -1.881, -0.454], [-3.145, -10.184, -0.454], [-6.291, -1.881, -0.454], [-7.864, -7.645, 0.454], [-7.864, -9.611, 0.454], [-4.718, -7.645, 0.454], [-4.718, -9.611, 0.454], [-4.718, -2.548, 0.454], [-4.718, -4.514, 0.454], [-1.573, -2.548, 0.454], [-1.573, -4.514, 0.454], [-4.718, -5.086, 2.27], [-4.718, -6.978, 2.27], [-1.573, -5.086, 2.27], [-7.864, -6.978, 2.27], [-4.718, -10.184, 2.27], [-1.573, -1.881, 2.27], [-7.864, -10.184, 2.27], [-4.718, -1.881, 2.27], [-6.291, -7.645, 3.178], [-6.291, -9.611, 3.178], [-3.145, -7.645, 3.178], [-3.145, -9.611, 3.178], [-3.145, -2.548, 3.178], [-3.145, -4.514, 3.178], [-6.291, -2.548, 3.178], [-6.291, -4.514, 3.178], [-3.145, -5.086, 4.994], [-3.145, -6.978, 4.994], [-6.291, -5.086, 4.994], [-6.291, -6.978, 4.994], [-3.145, -10.184, 4.994], [-6.291, -1.881, 4.994], [-6.291, -10.184, 4.994], [-3.145, -1.881, 4.994], [-4.715, -7.641, 5.911], [-4.718, -9.603, 5.895], [-7.866, -7.642, 5.908], [-7.865, -9.604, 5.895], [-1.569, -2.545, 5.904], [-1.572, -4.506, 5.894], [-4.723, -2.545, 5.907], [-4.718, -4.508, 5.894], [-4.724, 0.02, 7.712], [-7.862, -5.078, 7.712], [-1.575, 0.024, 7.712], [-4.718, -5.079, 7.711], [-1.566, -1.873, 7.717], [-7.873, -6.972, 7.723], [-4.735, -1.876, 7.721], [-4.71, -6.975, 7.732], [-6.297, -9.587, 8.597], [-3.146, -2.546, 8.601], [-6.288, -4.495, 8.605], [-3.145, -4.507, 8.602], [-3.149, -9.595, 8.616], [-6.298, -7.635, 8.623], [-3.14, -7.631, 8.671], [-6.3, -2.538, 8.661], [-3.153, 0.039, 10.412], [-3.145, -1.838, 10.378], [-6.286, -5.06, 10.425], [-0.013, 0.038, 10.432], [-3.14, -5.071, 10.425], [-6.306, -6.951, 10.433], [-3.132, -6.965, 10.522], [-6.312, -1.859, 10.512], [-4.71, -4.433, 11.258], [-4.737, -9.569, 11.277], [-1.569, -4.445, 11.24], [-7.866, -9.588, 11.301], [-4.668, -2.501, 11.346], [-4.753, -7.637, 11.381], [-1.643, -2.502, 11.433], [-7.82, -7.643, 11.501], [-4.88, -0.369, 13.299], [-7.895, -5.044, 13.358], [-1.491, -0.116, 13.414], [-4.66, -4.684, 13.468], [-6.036, -6.994, 13.513], [-2.967, -2.341, 13.693], [-3.43, -7.417, 14.084], [-7.224, -2.999, 15.504], [-6.88, -8.841, 15.254], [-4.376, -2.622, 16.07], [-2.358, -0.816, 16.309], [-2.33, -7.13, 16.517], [-4.217, -5.319, 17.228], [-4.18, -8.87, 17.282], [-7.63, -4.787, 17.782], [-6.676, -1.504, 18.272], [-6.746, -7.777, 18.394], [-3.635, -0.852, 18.713], [-8.796, -9.343, 19.384], [-5.629, -5.464, 19.505], [-3.567, -3.562, 19.86], [-3.642, -7.092, 20.181], [-6.499, -3.037, 20.85], [-4.649, -10.063, 20.95], [-7.553, -5.844, 21.3], [-7.55, -9.488, 21.839], [-5.526, -7.522, 22.077], [-2.46, -3.666, 22.312], [-4.47, -1.968, 23.078], [-3.874, -5.75, 23.28]]}}, {"contact_face": "(201)", "contact_strains_percent": [-3.0, -6.1], "area_angstrom2": 64.1, "formula": "Al36Ga36N72Pd14Sn35", "electron_barrier_eV": 2.05, "hole_barrier_eV": 2.13, "interface_energy_J_per_m2": 1.48, "rough_electron_barrier_at_the_opposite_face_eV": 1.74, "k_mesh": [4, 4, 1], "largest_force_eV_per_angstrom": 0.08, "relaxation_settled": true, "thickest_mixed_layer_angstrom": 0.0, "contact_atoms": 49, "contact_atoms_over_3.6_angstrom_from_the_semiconductors": 33, "structure_from_the_learned_potential": {"lattice_angstrom": [[-6.291, 0.0, 0.0], [-3.145, -10.195, 0.0], [1.033, -4.898, 42.56]], "species": ["Sn", "Sn", "Sn", "Sn", "Pd", "Sn", "Pd", "Sn", "Pd", "Sn", "Sn", "Al", "N", "N", "N", "Al", "N", "Al", "Al", "N", "Ga", "N", "N", "Ga", "Ga", "Ga", "N", "Al", "N", "N", "Al", "N", "N", "Al", "Al", "N", "N", "N", "N", "Ga", "Ga", "Ga", "Ga", "Al", "N", "Al", "N", "Al", "N", "Al", "N", "Ga", "N", "Ga", "N", "Ga", "N", "Ga", "N", "Al", "N", "Al", "N", "Al", "N", "Al", "N", "Ga", "N", "Ga", "N", "Ga", "N", "Ga", "N", "Al", "N", "Al", "N", "Al", "N", "Al", "N", "Ga", "N", "Ga", "N", "Ga", "N", "Ga", "N", "Al", "N", "Al", "N", "Al", "N", "Al", "N", "Ga", "N", "Ga", "N", "Ga", "N", "Ga", "N", "Al", "N", "Al", "N", "Al", "N", "Al", "N", "Ga", "N", "Ga", "N", "Ga", "N", "Ga", "N", "Al", "Al", "Al", "Al", "N", "N", "N", "N", "N", "N", "N", "N", "Ga", "Ga", "Ga", "Ga", "Al", "Al", "Al", "Al", "N", "N", "N", "N", "N", "N", "N", "N", "Ga", "Ga", "Ga", "Ga", "Sn", "Sn", "Sn", "Sn", "Pd", "Pd", "Pd", "Sn", "Sn", "Sn", "Sn", "Sn", "Pd", "Pd", "Sn", "Sn", "Sn", "Sn", "Sn", "Sn", "Pd", "Pd", "Sn", "Sn", "Sn", "Sn", "Sn", "Sn", "Pd", "Pd", "Sn", "Sn", "Sn", "Sn", "Sn", "Sn", "Pd", "Pd"], "cartesian_positions_angstrom": [[-7.467, -5.198, -16.493], [-1.871, -1.286, -15.674], [-4.516, -5.765, -15.654], [-8.176, -9.993, -14.688], [-6.448, -4.964, -13.927], [-2.724, -4.044, -13.808], [-4.415, -9.741, -13.574], [-3.064, -7.436, -13.478], [-3.382, -1.425, -13.475], [-6.01, -2.422, -13.434], [-6.266, -7.626, -13.434], [-6.301, -5.127, -11.352], [-3.14, -6.954, -11.356], [-6.28, -1.89, -11.354], [-6.287, -7.015, -11.339], [-0.048, -0.021, -11.308], [-3.149, -1.893, -11.297], [-3.108, -0.052, -11.271], [-3.142, -5.099, -11.217], [-7.876, -9.606, -10.506], [-1.572, -2.563, -10.474], [-4.74, -4.518, -10.446], [-1.552, -4.518, -10.425], [-7.863, -7.656, -10.449], [-4.709, -2.555, -10.443], [-4.711, -7.65, -10.442], [-4.717, -9.599, -10.395], [-4.721, -0.003, -8.62], [-1.567, -1.9, -8.645], [-7.866, -6.993, -8.641], [-4.727, -5.096, -8.597], [-4.714, -6.984, -8.635], [-4.725, -1.891, -8.633], [-7.855, -5.098, -8.591], [-1.571, -0.013, -8.579], [-6.299, -9.617, -7.726], [-3.147, -4.518, -7.726], [-3.14, -9.615, -7.722], [-6.29, -4.518, -7.711], [-3.144, -2.551, -7.72], [-6.29, -7.652, -7.716], [-6.292, -2.553, -7.711], [-3.145, -7.65, -7.711], [-3.145, -5.088, -5.891], [-3.145, -6.983, -5.909], [-6.29, -5.091, -5.885], [-6.291, -6.985, -5.912], [-3.142, -10.188, -5.889], [-6.292, -1.886, -5.907], [-6.293, -10.189, -5.89], [-3.145, -1.887, -5.912], [-4.718, -7.645, -4.994], [-4.718, -9.611, -4.994], [-7.864, -7.645, -4.994], [-7.864, -9.611, -4.994], [-1.573, -2.548, -4.994], [-1.573, -4.514, -4.994], [-4.718, -2.548, -4.994], [-4.718, -4.514, -4.994], [-1.573, -5.086, -3.178], [-7.864, -6.978, -3.178], [-4.718, -5.086, -3.178], [-4.718, -6.978, -3.178], [-7.864, -10.184, -3.178], [-4.718, -1.881, -3.178], [-4.718, -10.184, -3.178], [-1.573, -1.881, -3.178], [-3.145, -7.645, -2.27], [-3.145, -9.611, -2.27], [-6.291, -7.645, -2.27], [-6.291, -9.611, -2.27], [-6.291, -2.548, -2.27], [-6.291, -4.514, -2.27], [-3.145, -2.548, -2.27], [-3.145, -4.514, -2.27], [-6.291, -5.086, -0.454], [-6.291, -6.978, -0.454], [-3.145, -5.086, -0.454], [-3.145, -6.978, -0.454], [-6.291, -10.184, -0.454], [-3.145, -1.881, -0.454], [-3.145, -10.184, -0.454], [-6.291, -1.881, -0.454], [-7.864, -7.645, 0.454], [-7.864, -9.611, 0.454], [-4.718, -7.645, 0.454], [-4.718, -9.611, 0.454], [-4.718, -2.548, 0.454], [-4.718, -4.514, 0.454], [-1.573, -2.548, 0.454], [-1.573, -4.514, 0.454], [-4.718, -5.086, 2.27], [-4.718, -6.978, 2.27], [-1.573, -5.086, 2.27], [-7.864, -6.978, 2.27], [-4.718, -10.184, 2.27], [-1.573, -1.881, 2.27], [-7.864, -10.184, 2.27], [-4.718, -1.881, 2.27], [-6.291, -7.645, 3.178], [-6.291, -9.611, 3.178], [-3.145, -7.645, 3.178], [-3.145, -9.611, 3.178], [-3.145, -2.548, 3.178], [-3.145, -4.514, 3.178], [-6.291, -2.548, 3.178], [-6.291, -4.514, 3.178], [-3.145, -5.086, 4.994], [-3.145, -6.978, 4.994], [-6.291, -5.086, 4.994], [-6.291, -6.978, 4.994], [-3.145, -10.184, 4.994], [-6.291, -1.881, 4.994], [-6.291, -10.184, 4.994], [-3.145, -1.881, 4.994], [-4.718, -7.643, 5.896], [-4.718, -9.607, 5.9], [-7.864, -7.644, 5.895], [-7.864, -9.607, 5.9], [-1.573, -2.544, 5.901], [-1.573, -4.508, 5.898], [-4.718, -2.544, 5.899], [-4.719, -4.508, 5.9], [-7.863, -5.081, 7.698], [-1.57, 0.012, 7.703], [-4.718, -5.081, 7.702], [-4.716, 0.014, 7.704], [-4.72, -6.976, 7.727], [-7.865, -6.977, 7.724], [-4.716, -1.88, 7.733], [-1.573, -1.881, 7.737], [-3.144, -9.611, 8.61], [-6.287, -9.612, 8.608], [-6.293, -4.504, 8.604], [-3.142, -4.503, 8.604], [-3.146, -7.65, 8.616], [-6.294, -7.652, 8.614], [-6.287, -2.543, 8.632], [-3.148, -2.542, 8.636], [-6.292, -5.083, 10.396], [-3.143, -5.081, 10.394], [-6.287, 0.014, 10.416], [-3.133, 0.013, 10.413], [-3.148, -6.962, 10.457], [-6.302, -6.964, 10.454], [-6.285, -1.874, 10.483], [-3.152, -1.876, 10.498], [-7.853, -9.576, 11.244], [-4.716, -4.488, 11.236], [-4.711, -9.565, 11.251], [-1.572, -4.512, 11.274], [-1.575, -2.559, 11.357], [-4.725, -7.624, 11.346], [-7.87, -7.635, 11.382], [-4.727, -2.528, 11.447], [-4.678, -5.006, 13.34], [-7.779, -9.859, 13.398], [-7.863, -5.158, 13.377], [-4.698, -9.611, 13.454], [-2.894, -7.496, 13.797], [-6.147, -7.279, 13.75], [-4.632, -2.298, 13.999], [-1.102, -2.289, 14.071], [-3.755, -3.775, 16.126], [-4.44, -7.104, 16.101], [-4.667, -0.797, 16.577], [-7.663, -7.565, 16.265], [-5.736, -9.296, 17.084], [-5.642, -3.026, 17.994], [-1.317, -4.854, 17.596], [-1.372, -1.512, 16.915], [-4.529, -5.491, 18.693], [-3.451, -8.926, 18.582], [-3.26, -2.423, 19.192], [-6.478, -9.275, 19.653], [-5.357, -0.825, 19.892], [-2.345, -4.788, 20.175], [-6.632, -6.559, 20.664], [-6.517, -3.15, 20.657], [-3.299, -7.278, 21.268], [-1.213, -0.292, 21.518], [-4.241, -4.349, 22.083], [-4.224, -0.906, 22.378], [-2.138, -2.747, 22.639], [-5.329, -6.6, 23.059], [-7.369, -8.361, 23.52], [-7.399, -4.994, 23.791], [-4.293, -9.012, 24.147], [-6.436, -2.128, 24.464], [-3.483, -6.231, 25.004], [-3.499, -2.645, 25.038], [-5.433, -4.512, 25.594], [-2.199, -8.396, 26.057]]}, "structure_relaxed_in_r2scan": {"lattice_angstrom": [[-6.291, 0.0, 0.0], [-3.145, -10.195, 0.0], [1.004, -4.895, 42.464]], "species": ["Sn", "Sn", "Sn", "Sn", "Pd", "Sn", "Pd", "Sn", "Pd", "Sn", "Sn", "Al", "N", "N", "N", "Al", "N", "Al", "Al", "N", "Ga", "N", "N", "Ga", "Ga", "Ga", "N", "Al", "N", "N", "Al", "N", "N", "Al", "Al", "N", "N", "N", "N", "Ga", "Ga", "Ga", "Ga", "Al", "N", "Al", "N", "Al", "N", "Al", "N", "Ga", "N", "Ga", "N", "Ga", "N", "Ga", "N", "Al", "N", "Al", "N", "Al", "N", "Al", "N", "Ga", "N", "Ga", "N", "Ga", "N", "Ga", "N", "Al", "N", "Al", "N", "Al", "N", "Al", "N", "Ga", "N", "Ga", "N", "Ga", "N", "Ga", "N", "Al", "N", "Al", "N", "Al", "N", "Al", "N", "Ga", "N", "Ga", "N", "Ga", "N", "Ga", "N", "Al", "N", "Al", "N", "Al", "N", "Al", "N", "Ga", "N", "Ga", "N", "Ga", "N", "Ga", "N", "Al", "Al", "Al", "Al", "N", "N", "N", "N", "N", "N", "N", "N", "Ga", "Ga", "Ga", "Ga", "Al", "Al", "Al", "Al", "N", "N", "N", "N", "N", "N", "N", "N", "Ga", "Ga", "Ga", "Ga", "Sn", "Sn", "Sn", "Sn", "Pd", "Pd", "Pd", "Sn", "Sn", "Sn", "Sn", "Sn", "Pd", "Pd", "Sn", "Sn", "Sn", "Sn", "Sn", "Sn", "Pd", "Pd", "Sn", "Sn", "Sn", "Sn", "Sn", "Sn", "Pd", "Pd", "Sn", "Sn", "Sn", "Sn", "Sn", "Sn", "Pd", "Pd"], "cartesian_positions_angstrom": [[-7.405, -5.193, -16.514], [-1.802, -1.348, -15.578], [-4.521, -5.764, -15.666], [-8.166, -9.93, -14.594], [-6.451, -4.914, -13.952], [-2.75, -4.03, -13.848], [-4.437, -9.684, -13.552], [-3.072, -7.392, -13.514], [-3.378, -1.396, -13.424], [-6.014, -2.39, -13.446], [-6.246, -7.574, -13.463], [-6.291, -5.114, -11.392], [-3.144, -6.935, -11.358], [-6.286, -1.873, -11.344], [-6.289, -7.008, -11.329], [-0.064, -0.002, -11.335], [-3.15, -1.866, -11.251], [-3.102, -0.026, -11.277], [-3.138, -5.07, -11.261], [-7.884, -9.593, -10.494], [-1.569, -2.553, -10.477], [-4.736, -4.507, -10.442], [-1.547, -4.51, -10.428], [-7.871, -7.639, -10.462], [-4.717, -2.543, -10.449], [-4.708, -7.636, -10.452], [-4.716, -9.582, -10.37], [-4.726, 0.007, -8.638], [-1.564, -1.893, -8.626], [-7.867, -6.986, -8.632], [-4.725, -5.086, -8.618], [-4.714, -6.976, -8.627], [-4.728, -1.884, -8.619], [-7.854, -5.089, -8.614], [-1.572, -0.004, -8.586], [-6.302, -9.611, -7.718], [-3.145, -4.511, -7.721], [-3.14, -9.607, -7.71], [-6.289, -4.513, -7.707], [-3.145, -2.546, -7.728], [-6.29, -7.648, -7.726], [-6.293, -2.55, -7.714], [-3.146, -7.645, -7.718], [-3.146, -5.086, -5.903], [-3.145, -6.982, -5.902], [-6.29, -5.09, -5.898], [-6.291, -6.986, -5.906], [-3.142, -10.187, -5.898], [-6.291, -1.885, -5.896], [-6.295, -10.188, -5.901], [-3.145, -1.888, -5.904], [-4.718, -7.645, -4.994], [-4.718, -9.611, -4.994], [-7.864, -7.645, -4.994], [-7.864, -9.611, -4.994], [-1.573, -2.548, -4.994], [-1.573, -4.514, -4.994], [-4.718, -2.548, -4.994], [-4.718, -4.514, -4.994], [-1.573, -5.086, -3.178], [-7.864, -6.978, -3.178], [-4.718, -5.086, -3.178], [-4.718, -6.978, -3.178], [-7.864, -10.184, -3.178], [-4.718, -1.881, -3.178], [-4.718, -10.184, -3.178], [-1.573, -1.881, -3.178], [-3.145, -7.645, -2.27], [-3.145, -9.611, -2.27], [-6.291, -7.645, -2.27], [-6.291, -9.611, -2.27], [-6.291, -2.548, -2.27], [-6.291, -4.514, -2.27], [-3.145, -2.548, -2.27], [-3.145, -4.514, -2.27], [-6.291, -5.086, -0.454], [-6.291, -6.978, -0.454], [-3.145, -5.086, -0.454], [-3.145, -6.978, -0.454], [-6.291, -10.184, -0.454], [-3.145, -1.881, -0.454], [-3.145, -10.184, -0.454], [-6.291, -1.881, -0.454], [-7.864, -7.645, 0.454], [-7.864, -9.611, 0.454], [-4.718, -7.645, 0.454], [-4.718, -9.611, 0.454], [-4.718, -2.548, 0.454], [-4.718, -4.514, 0.454], [-1.573, -2.548, 0.454], [-1.573, -4.514, 0.454], [-4.718, -5.086, 2.27], [-4.718, -6.978, 2.27], [-1.573, -5.086, 2.27], [-7.864, -6.978, 2.27], [-4.718, -10.184, 2.27], [-1.573, -1.881, 2.27], [-7.864, -10.184, 2.27], [-4.718, -1.881, 2.27], [-6.291, -7.645, 3.178], [-6.291, -9.611, 3.178], [-3.145, -7.645, 3.178], [-3.145, -9.611, 3.178], [-3.145, -2.548, 3.178], [-3.145, -4.514, 3.178], [-6.291, -2.548, 3.178], [-6.291, -4.514, 3.178], [-3.145, -5.086, 4.994], [-3.145, -6.978, 4.994], [-6.291, -5.086, 4.994], [-6.291, -6.978, 4.994], [-3.145, -10.184, 4.994], [-6.291, -1.881, 4.994], [-6.291, -10.184, 4.994], [-3.145, -1.881, 4.994], [-4.72, -7.645, 5.908], [-4.718, -9.607, 5.896], [-7.864, -7.645, 5.908], [-7.864, -9.607, 5.896], [-1.574, -2.545, 5.913], [-1.573, -4.508, 5.893], [-4.718, -2.546, 5.909], [-4.718, -4.508, 5.894], [-7.867, -5.082, 7.708], [-1.573, 0.012, 7.714], [-4.722, -5.083, 7.711], [-4.719, 0.014, 7.715], [-4.733, -6.98, 7.724], [-7.874, -6.98, 7.725], [-4.721, -1.881, 7.728], [-1.578, -1.884, 7.736], [-3.147, -9.607, 8.606], [-6.29, -9.608, 8.607], [-6.295, -4.503, 8.6], [-3.146, -4.501, 8.599], [-3.16, -7.65, 8.634], [-6.305, -7.65, 8.645], [-6.289, -2.545, 8.649], [-3.156, -2.544, 8.653], [-6.3, -5.082, 10.412], [-3.148, -5.08, 10.41], [-6.293, 0.018, 10.432], [-3.136, 0.018, 10.43], [-3.184, -6.961, 10.446], [-6.333, -6.965, 10.47], [-6.293, -1.873, 10.476], [-3.164, -1.873, 10.492], [-7.857, -9.57, 11.241], [-4.718, -4.481, 11.234], [-4.714, -9.562, 11.256], [-1.576, -4.506, 11.272], [-1.586, -2.558, 11.367], [-4.751, -7.618, 11.391], [-7.92, -7.622, 11.418], [-4.738, -2.518, 11.469], [-4.725, -4.936, 13.374], [-7.737, -9.859, 13.416], [-7.828, -5.142, 13.428], [-4.679, -9.602, 13.495], [-2.802, -7.496, 13.772], [-6.027, -7.257, 13.829], [-4.69, -2.273, 14.018], [-1.121, -2.262, 14.026], [-3.596, -3.798, 16.036], [-4.333, -7.057, 16.076], [-4.512, -0.831, 16.524], [-7.595, -7.528, 16.252], [-5.633, -9.277, 16.974], [-5.544, -2.995, 17.903], [-1.204, -4.873, 17.614], [-1.306, -1.508, 16.862], [-4.509, -5.459, 18.617], [-3.409, -8.923, 18.549], [-3.18, -2.354, 19.14], [-6.507, -9.224, 19.52], [-5.347, -0.833, 19.808], [-2.342, -4.735, 20.108], [-6.665, -6.56, 20.615], [-6.469, -3.155, 20.626], [-3.369, -7.224, 21.087], [-1.251, -0.313, 21.373], [-4.204, -4.347, 22.064], [-4.194, -0.91, 22.258], [-2.103, -2.751, 22.577], [-5.34, -6.57, 23.007], [-7.304, -8.412, 23.46], [-7.423, -5.008, 23.801], [-4.233, -8.99, 23.96], [-6.473, -2.168, 24.428], [-3.5, -6.259, 24.967], [-3.573, -2.602, 24.9], [-5.432, -4.56, 25.582], [-2.207, -8.431, 25.951]]}}], "notes_on_the_results": {"notes": ["the search could add or remove atoms at the chemical potentials given, as if from a reservoir, and the interface energy includes what that gained; had the two crystals been their only source, with pure elements left over or the alloy's proportions shifted, the same cells would give 1.66 J/m², or less if those elements reacted in turn"]}, "run_times": ["structure search with the learned potential PET-MAD, 2 runs (186 to 193 atoms): 513 to 717 s each on 16 vCPUs (Intel Xeon).", "r²SCAN relaxation in our DFT code, 2 runs (186 to 193 atoms): 453 to 800 s each on 16 vCPUs (Intel Xeon).", "r²SCAN single point in our DFT code (186 atoms): 3,241 s on 16 vCPUs (Intel Xeon).", "r²SCAN single point in our DFT code (193 atoms): 362 s on 16 vCPUs (Intel Xeon)."]}